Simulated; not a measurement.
{"film": "amorphous In–Zn oxide (In:Zn = 2:1)", "defect": "one H in an oxygen vacancy", "method": "Plane-wave PAW DFT in VASP 6.6.1, with the potentials In_d, Ga_d_GW, Zn, O and H, at 450 eV, in a periodic amorphous cell of about 72 metal atoms, made self-consistent at the one k-point (¼, ¼, ¼). Each run begins with a rough one in PBEsol, which in a charged cell gives a BRMIX warning, as it starts from neutral atoms. Every run is a single point at a structure that r²SCAN relaxed in our DFT code, in a cell that a learned potential had quenched. A defect's structure is a minimum from a search about one site. It needn't be the lowest there, nor its charge the stable one. The cell has one defect for about 100 O, and a uniform background cancels any charge. Its O are matched to the perfect film's by the least movement, which also names any vacant site, and a distance from the defect is from the nearest of that site and its H. r²SCAN and LAK are meta-GGAs, and HSE06 is a screened hybrid. A quadrupole coupling, as NMR sees it, is C_Q = eQV_zz/h, where V_zz is the largest principal value in size of the electric field gradient at the nucleus, with the atoms at rest and no spin. η is that tensor's asymmetry, from 0 to 1, and near 1 the sign of C_Q means little. Q is 2.85783 for ²H, −25.58 for ¹⁷O, 772 for ¹¹⁵In, 107 for ⁷¹Ga and 122 for ⁶⁷Zn, in mb (Pyykkö, Mol. Phys. 116, 1328, 2018), the last good to 8%. The cores are frozen, so their polarisation is left out. The atoms described are any H, any hydroxyl's O, the nearest metal to any H on metal and, where electrons are trapped, the nearby metal or pair of metals whose spheres gain most s electrons in r²SCAN. Beside an H, those must also match the metals that hold the electrons in our DFT code. If that leaves no O or no metal, the most changed one is added, which is that within 4 Å whose 1s level the defect moves most, up or down. In, Ga and Zn count as bonded to O within 2.65, 2.35 and 2.5 Å, and to H within 2.45, 2.2 and 2.25, and H to O within 1.3.", "film's_making": "The film is modelled by 8 cubic, periodic and stoichiometric cells of 168 atoms, with no surface and no hydrogen of their own. A learned potential cooled each from a melt, at 30 K/ps from 1,900 to 700 K, at no pressure. Most compositions were cooled more slowly, but those like this one then tend to crystallise. r²SCAN relaxed the cells to zero pressure, though a cube keeps a shear stress of about 1 GPa, and aged them: it put a vacancy (neutral, and +2) or a proton at each O, or a hydride beside each metal atom, relaxed, undid that and relaxed again, and kept any form that was over 0.04 eV lower with no O–O or metal–metal bond. A wider search can still find lower ones. A sputtered or ALD film isn't made so, and its structure may differ.", "known_errors": "Against PySCF's r²SCAN with all electrons in 11 small molecules, the gradients at In, Ga and Zn were on average 10 to 12% too small with the usual potentials, and 2 to 4% with semicore ones, which free the next s and p shells. With either they were about 4% too small at O, and 3% too large at H. In four cells of amorphous InGaZnO₄, semicore potentials raised In's by 10%, Ga's by 9% and Zn's by 4%. No value here is corrected for that. In five defects' cells with the usual potentials, a cutoff of 600 eV or four k-points moved an element's in r²SCAN by under 1% on average. No larger cell was tried, and no second code has repeated a film.", "lab_check": "Against seven measured couplings of Zn, Ga and O in crystalline oxides and hydroxides, r²SCAN's median miss was 20%, which misses our bar of 15%, LAK's 20% and HSE06's 18%. r²SCAN's were 20 to 26% too small at three Ga, 43% at the one Zn, and up to 17% too large at three O. With semicore potentials, which we tried afterwards, its median miss was 18%. We found none at In or H, or in a film.", "series": "Quadrupole couplings: single H atoms in oxygen vacancies in amorphous In–Zn oxide (In:Zn = 2:1)", "cell": {"name": "cell 6, site 77", "atoms_with_no_defect": "In48 Zn24 O96", "side_Å": 13.01, "film's_density_g/cm³": 6.48}, "charge": "+1", "hydrogen_is": "H on metal", "metals_about_the_vacant_site_in_the_perfect_film": "InZn2", "atoms_within_4_Å_of_the_defect_or_described_below,_by_their_numbers_in_this_cell,_xyz_in_Å": "the vacant site: 0.08 0.08 -0.35; H 167: 0.00 0.00 0.00; Zn 71: 0.37 -1.56 0.56; In 41: -1.04 1.63 -0.02; Zn 49: 2.06 0.59 -1.62; O 140: 0.61 0.66 -2.97; O 125: 2.11 -1.43 -1.66; O 147: -2.84 0.52 0.10; O 101: -1.14 -1.90 2.00; O 112: 2.60 1.81 -0.29; O 118: -1.90 1.74 -2.02; O 84: -0.13 0.61 3.19; O 130: 0.03 3.36 -0.28; O 99: 2.08 -2.33 1.01; In 36: -2.88 -0.26 -1.99; In 19: -2.94 -1.21 1.23; O 77: -0.15 -3.41 -0.11; In 28: 0.78 -1.46 -3.40; Zn 64: -0.38 2.35 -3.08; O 152: -2.87 -2.05 -0.80; O 113: -1.48 -1.51 -3.25; Zn 51: 1.69 3.19 0.72; O 76: -1.96 2.82 1.56; Zn 67: 1.87 -1.74 2.84; O 95: 2.95 0.02 2.51; In 27: -1.41 -3.19 -1.82", "about_this_form": ["A wider search in r²SCAN has since found a lower form at this site and charge."], "nuclei": [{"nucleus": "²H of atom 167", "is": "an H on metal", "neighbours_(and_how_many_O_each_metal_has)": "Zn at 1.70 Å (3 O), In at 1.93 Å (4 O); nearest O at 2.88 and 2.98 Å", "C_Q_MHz": {"r²SCAN": 0.069, "LAK": 0.07, "HSE06": 0.071}, "η": {"r²SCAN": 0.11, "LAK": 0.12, "HSE06": 0.11}}, {"nucleus": "¹⁷O of atom 130", "is": "the most changed O within 4 Å", "neighbours_(and_how_many_O_each_metal_has)": "Zn at 1.94 Å (4 O), In at 2.05 Å (4 O), In at 2.10 Å (5 O)", "from_the_defect_Å": 3.28, "in_the_perfect_film": "Zn at 1.97 Å (4 O), In at 2.12 Å (5 O), In at 2.14 Å (5 O), Zn at 2.18 Å (4 O)", "moved_from_there_Å": 0.26, "in_the_perfect_film_in_r²SCAN": {"C_Q_MHz": -2.4, "η": 0.71}, "C_Q_MHz": {"r²SCAN": -3.22, "LAK": -3.02, "HSE06": -3.39}, "η": {"r²SCAN": 0.98, "LAK": 0.98, "HSE06": 0.98}}, {"nucleus": "⁶⁷Zn of atom 71", "is": "the nearest metal to an H on metal", "neighbours": "O at 1.93, 2.04 and 2.11 Å; H at 1.70 Å; nearest metal Zn at 2.73 Å", "from_the_defect_Å": 1.7, "in_the_perfect_film": "O at 1.87, 1.98, 2.08 and 2.11 Å; nearest metal Zn at 2.71 Å", "moved_from_there_Å": 0.05, "in_the_perfect_film_in_r²SCAN": {"C_Q_MHz": -25.7, "η": 0.91}, "C_Q_MHz": {"r²SCAN": 19.7, "LAK": 20.2, "HSE06": 20.1}, "η": {"r²SCAN": 0.62, "LAK": 0.62, "HSE06": 0.65}}], "other_atoms_within_4_Å": {"columns": "the atom (and its neighbours), its distance from the defect in Å, C_Q in MHz in the perfect film in r²SCAN, the same here in r²SCAN, LAK and HSE06, and η here in r²SCAN", "rows": ["In 41 (4 O and 1 H, was 5 O) 1.93 -193 -277 -275 -296 0.47", "Zn 49 (4 O, was 5 O) 2.41 -19.9 24.9 25.4 -25.7 0.98", "O 140 (InZn3) 2.74 4.08 3.89 3.72 4.01 0.59", "O 125 (In2Zn2) 2.85 4.07 3.84 3.67 3.98 0.24", "O 147 (In4) 2.89 2.10 1.15 1.00 1.30 0.33", "O 101 (InZn3) 2.98 -3.06 -3.01 -2.86 -3.22 0.18", "O 112 (InZn3) 3.06 1.22 1.67 1.60 1.70 0.80", "O 118 (In3Zn) 3.07 2.25 3.28 3.05 3.48 0.58", "O 84 (In2Zn) 3.25 4.50 4.40 4.13 4.55 0.53", "O 99 (In2Zn2) 3.28 5.73 5.53 5.13 5.84 0.78", "In 36 (6 O, was 5 O) 3.40 221 -260 -257 -274 0.60", "In 19 (5 O) 3.41 165 164 163 173 0.57", "O 77 (In2Zn2) 3.42 1.88 1.52 1.48 1.59 0.90", "In 28 (6 O) 3.48 -130 -137 -135 -144 0.03", "Zn 64 (4 O) 3.58 -12.8 -15.5 -15.8 -16.1 0.53", "O 152 (In3Zn) 3.62 1.23 0.97 -0.96 1.09 0.97", "O 113 (In4) 3.65 2.34 2.19 1.98 2.43 0.52", "Zn 51 (4 O) 3.67 -17.1 17.5 17.8 17.9 0.87", "O 76 (In4) 3.77 -2.08 -2.61 -2.46 -2.74 0.21", "Zn 67 (4 O) 3.82 -22.0 -22.2 -22.6 -23.6 0.17", "O 95 (In2Zn2) 3.88 -2.16 -2.25 -2.17 -2.24 0.83", "In 27 (5 O) 3.88 -206 -203 -201 -214 0.58"]}, "run_times": ["r²SCAN ground state, with core levels and field gradients, in VASP, 2 runs (168 atoms): 589 to 869 s each on 16 vCPUs (AMD EPYC, Intel Xeon).", "LAK ground state, with core levels and field gradients, in VASP (168 atoms): 929 s on 16 vCPUs (AMD EPYC).", "HSE06 ground state, with core levels and field gradients, in VASP (168 atoms): 1,624 s on 16 vCPUs (AMD EPYC)."]}